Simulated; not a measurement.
{"formula": "GaS", "space_group": "R-3m", "property": "point defect", "of": {"defect": "F on S's site"}, "method": {"name": "DD-RSH-CAM supercell at one k-point, with the atoms held where r²SCAN+rVV10 left them after a search in PBEsol, and corrected for its size", "program": "VASP 6.6.1, with our DFT code for the band gap and the permittivities, and pydefect 0.10.1 for the correction", "known_error": "Seventeen donors' levels were 0.19 eV from measured ones on average, but the six deeper than 0.1 eV were 0.4 off and the worst 1.7."}, "notes": ["Charges from +1 to −1 were calculated, in a supercell of 48 atoms whose images lie 10.8 Å apart. There, at one mean-value k-point, away from Γ, VASP relaxed eight defect structures with PBEsol, and then, with r²SCAN+rVV10, the best at each charge that the defect held. A relaxation stops, often at its first step in the second functional, once it is predicted to gain under 4 meV more in the first or 8 meV in the second, and that gain is counted. One that runs out of steps may have up to 50 meV left. The size correction (after Kumagai and Oba) uses a static permittivity of 5.4 to 9.5 by axis.", "Only the nearest neighbours are listed, so longer bonds may be left out.", "The remaining notes are on the crystal's structure and ground state.", "A real form can lie above another if it is made at high pressure or temperature. DFT can also misrank two forms, as r²SCAN puts rutile above anatase, and hcp Co above bcc.", "The gap in r²SCAN+rVV10 is typically 20 to 30% too narrow, by our tests."], "structure": {"cell": {"a": 3.588, "c": 23.256}, "sites": [["Ga", "6c", 0, 0, 0.0523], ["S", "6c", 0, 0, 0.2351]], "relaxed_in": "r²SCAN+rVV10", "starting_structure": "a calculated one from the Materials Project"}, "values": {"host_band_gap_eV": 2.77, "stable_charges": [1, -1], "further_charges_may_be_stable": true, "transition_levels": [{"charges": "+1/-1", "above_valence_band_eV": 1.6, "below_conduction_band_eV": 1.17}]}, "ground_state": {"method": "r²SCAN+rVV10", "program": "our DFT code", "energy_above_hull_meV_per_atom": 6, "magnetic_order": "none"}, "notes_on_the_results": {"notes": ["VASP then ran DD-RSH-CAM on three of the defect's structures and on the perfect cell, with the atoms held. Those are the states that were stable in r²SCAN or might become so, and the hybrid hasn't tested any other charge. The valence-band top is the perfect cell's highest level, moved by r²SCAN's step from its k-point to the true top, and the gap of 2.8 eV is DD-RSH-CAM's by our DFT code. DD-RSH-CAM's share of exact exchange falls from 100% at short range to 17% at long range, which is the inverse of the crystal's electronic permittivity, and is half way between at 0.4 Å.", "As the Fermi level rises through the gap, the defect's charge goes from +1 to −1. (+1/−1) lies 1.60 eV above the valence-band top and 1.17 eV below the conduction-band bottom. It takes more than one electron at once, but there the charge 0 lies 0.02 eV higher, so near that a negative U isn't shown.", "Counting from the valence-band top, the study from r²SCAN+rVV10's energies, in HSE06's gap of 2.4 eV, has (+1/−1) at 1.23 eV. That puts (+1/−1) 1.19 eV below HSE06's conduction-band bottom.", "At a charge of +1, it has 3 Ga at 2.16 to 2.18 Å, where S had 3 Ga at 2.33 Å, and lies 0.7 Å off the site. At a charge of −1, it has 2 Ga at 1.90 to 2.12 Å, where S had 3 Ga at 2.33 Å (of which 1 Ga is now 2.95 Å away), and lies 0.9 Å off the site.", "The remaining notes are on the crystal's structure and ground state.", "The crystal lies 6 meV per atom above another structure of this formula, a measured one (COD 9008966) in space group P6_3/mmc."]}, "run_times": {"this_property": ["Our DFT code, r²SCAN DFPT permittivity and Born charges with their ground state (4 atoms, 242 k-points, 512-point k-mesh for the density and further k-points of its own for the field's response): 40 s on 4 vCPUs (AMD EPYC).", "Our DFT code, RPA@r²SCAN dielectric matrix at one q-point with its ground state (4 atoms, 16 k-points, 776 empty bands, 150 eV screening cutoff): 7 s on 4 vCPUs (AMD EPYC).", "Our DFT code, DD-RSH-CAM single point (4 atoms, 100 k-points): 6 s on 16 vCPUs (AMD EPYC).", "Our DFT code, DD-RSH-CAM's screened stand-in single point with band energies (4 atoms, 100 k-points, bands at 2 k-points): 14 s on 16 vCPUs (Intel Xeon).", "Our DFT code, r²SCAN single point, 2 runs (4 atoms): 3 s (100 k-points) and 9 s (512 k-points) on 4 vCPUs (Intel Xeon).", "Our DFT code, r²SCAN single point with band energies, 3 runs (4 atoms): from 3 s (100 k-points, bands at 25 k-points) to 5 s (100 k-points, bands at 94 k-points) on 4 vCPUs, summing to 11 s.", "Our DFT code, HSE06 single point with band energies (4 atoms, 100 k-points, bands at 2 k-points): 8 s on 16 vCPUs (AMD EPYC).", "Our DFT code, r²SCAN DFPT Γ-point phonons, permittivity and Born charges with their ground state (4 atoms, 242 k-points, 512-point k-mesh for the density and further k-points of its own for the field's response): 44 s on 4 vCPUs (Intel Xeon 6975P-C).", "pydefect, finite-size charge corrections, 9 runs: 2 to 3 s each on 4 vCPUs (AMD EPYC), summing to 26 s.", "Its runs, timed or not, include those on the perfect crystal, and the semilocal search for the defect's structures."]}}